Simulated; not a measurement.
{"formula": "Li2LaYTe4", "space_group": "P2/m", "property": "spin–orbit splittings at the band edges", "method": {"name": "r²SCAN with spin–orbit coupling", "program": "dft", "known_error": "In our tests on 11 semiconductors with no atom heavier than tellurium, r²SCAN's split-off energies were typically 5% under the measured ones (in Carrier and Wei, arXiv:cond-mat/0403409), while its gaps are usually too narrow, and its spin splittings have had only one test against measurement (Sakano et al., arXiv:1205.3005)."}, "notes": ["The bands, and so the gap, were made self-consistent with spin–orbit coupling, with no atom moved.", "The crystal has an inversion, which with time reversal keeps every level twofold, so no band's spins are split.", "Coordinates of k are in the reciprocal axes of the conventional cell.", "The remaining notes are on the crystal's structure and ground state.", "The gap in r²SCAN+rVV10 is typically 20 to 30% too narrow, by our tests.", "With spin–orbit coupling a gap in r²SCAN+rVV10 is usually too narrow, so it needn't be nearer the real one than the gap without."], "values": {"r²SCAN_gap_without_the_coupling_eV": 1.32, "r²SCAN_gap_with_the_coupling_eV": 1.11, "valence_top_at": "Γ", "conduction_bottom_at": "zone-boundary point k = (0.5, 0.5, −0.5)", "valence_split_off_energy_eV": 0.85, "valence_spin_splitting_meV": 0, "valence_spin_splitting_coefficient_α_eV_Å": 0, "conduction_spin_splitting_meV": 0, "conduction_spin_splitting_coefficient_α_eV_Å": 0}, "structure": {"cell": {"a": 7.487, "b": 4.429, "c": 7.682, "beta": 109.94}, "sites": [["Li", "1a", 0, 0, 0], ["Li", "1f", 0, 0.5, 0.5], ["La", "1e", 0.5, 0.5, 0], ["Y", "1g", 0.5, 0, 0.5], ["Te", "2m", 0.2377, 0, 0.7354], ["Te", "2n", 0.2431, 0.5, 0.2578]], "relaxed_in": "r²SCAN+rVV10", "starting_structure": "a calculated one from the Alexandria database"}, "ground_state": {"method": "r²SCAN+rVV10", "program": "dft", "energy_above_hull_meV_per_atom": 23, "magnetic_order": "none"}, "notes_on_the_results": {"notes": ["Without the coupling, the valence edge at Γ has three levels within 164 meV. With it, the second pair of levels there lies 108 meV lower than the first, and the third 916 meV lower. That fits one threefold level which the crystal field has split, with a split-off energy of 853 meV, though the levels' orbitals weren't examined.", "Without the coupling, the conduction edge isn't a threefold level that lies clear of the other bands, so it gets no split-off energy."]}, "run_times": {"this_property": ["r²SCAN single point, 2 runs (8 atoms): 8 s (45 k-points) and 13 s (168 k-points) on 4 vCPUs (Intel Xeon).", "r²SCAN single point with band energies, 2 runs (8 atoms, 45 k-points): 13 s (bands at 20 k-points) and 18 s (bands at 108 k-points) on 4 vCPUs (Intel Xeon).", "r²SCAN+SOC single point with band energies (8 atoms, 45 k-points, with a search for the band edges over many further k-points): 15 s on 16 vCPUs (Intel Xeon).", "Together these used 7.5 vCPU-minutes."]}}